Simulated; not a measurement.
{"material": "amorphous SiO₂/largely crystalline HfO₂ with an oxide layer of 50% Bi and 50% Ge", "family": "dipole layers between amorphous silica and largely crystalline hafnia", "design": {"dopant": "Ge", "codopant": "Bi", "share": 50}, "added_cations_1e14_per_cm2": {"Bi": 3.63, "Ge": 3.63}, "method": "Learned potentials made this structure. NEP89 quenched the two films, and PET-MAD relaxed them, and then, with every mass set to 25 u, melted the middle of the stack at 5000 K, held it at 3200 K for 4.5 ps, cooled it to 1400 K in 9 ps and then to 100 K, and relaxed it. r²SCAN at 500 eV (PAW, Γ point, dipole correction) then relaxed it for up to 12 steps, towards 0.12 eV/Å. Atoms tagged 0 stayed where the potentials put them, and those tagged 2 moved as one body. The undoped stacks' and crystalline oxides' values were calculated beforehand in the DFT code, with the same PAW files. A threshold shift is the vacuum step of a blank, which is the same stack with a layer of HfO₂, less this stack's.", "check_against_measurements": "This method missed its check: for six elements, differences between mean shifts were 0.32 V off, where 0.25 was allowed and predicting no change gives 0.44. That supports a large change's direction, and not its size. The other quantities are unchecked. No measured shift was compared for Bi. No measured shift was compared for Ge.", "limits": "There is no silicon channel, gate metal or fixed charge, and the layer was put at the interface by hand. The potentials have no explicit long-range electrostatics. PET-MAD's energies favour large dipoles more than r²SCAN's do, so it probably exaggerates differences between layers. The slab's free faces can set its gap. The melt's height is fixed by an assumed volume for each oxide, which the added thickness mostly repeats.", "note": "This is one small glass. Its step scatters from glass to glass by 0.6 to 1.2 V, depending on the layer, so only the mean of many is a prediction. A state's shares are as the DFT code divides it among the atoms, and another division would give other shares.", "zero_of_the_shifts": "The blank only adds HfO₂ to HfO₂, which should shift nothing, yet its vacuum step lies 0.26 ± 0.05 V from that of the stack with no layer, for an unknown cause. So the zero of these shifts is unsure by about that much, and those from the blank were mostly more negative than the measured ones.", "threshold_shift_of_all_cells_V": {"mean": -0.493, "standard_error": 0.067, "cells": 128, "mean_from_the_stack_with_no_layer": -0.228}, "r2SCAN": {"vacuum_step_hafnia_less_silica_eV": -1.583, "slab_gap_eV": 3.926, "highest_filled_state_shares": {"O": 0.93, "Si": 0.07, "Hf": 0.0, "Ge": 0.0, "Bi": 0.0}, "lowest_empty_state_shares": {"O": 0.48, "Si": 0.02, "Hf": 0.05, "Ge": 0.04, "Bi": 0.4}, "threshold_shift_V": 0.317, "largest_force_left_eV_per_angstrom": 0.075, "dopants": {"Bi": {"effective_coordination_number": 4.45, "oxygen_bond_angstrom": 2.276, "share_of_its_oxygens_on_Si": 0.29, "share_of_its_oxygens_on_Hf": 0.53}, "Ge": {"effective_coordination_number": 4.09, "oxygen_bond_angstrom": 1.765, "share_of_its_oxygens_on_Si": 0.25, "share_of_its_oxygens_on_Hf": 0.44}}, "Si_O_Si_bridges": 41, "oxygens_on_one_Si": 13, "O_O_bonds": 0}, "structure_from_the_learned_potentials": {"cell_angstrom": [10.5, 10.5, 29.0], "elements": "O O Si O O O O O O Si Si O Si Si Si O O O Si O O O Si O O O Si Si O O Si O O O Si O Si O O Si O O O O O Si O Si O Si Si O O Si Si Si O O O O O Si O O O O Si Si O O O O Hf O O Hf Hf O O Hf O O O Hf O O O O O O O O O Hf O O O Hf Hf O O Hf O Hf O O Hf O Hf O Hf O O O Hf O Hf Hf O O O O O Hf Hf O Hf Hf Hf Hf O O O O O O Hf O O O O Hf O O Ge Ge Bi O O Bi O O Bi O Ge O O O O O Bi O O O O Ge", "tags": "0111101110000010111110111110000101101110001000100110001101101110110101012112212111112221121122221122211112222121211112222211211211111122112222221111111111111111111111", "positions_angstrom": [[4.499, 5.243, 7.842], [2.047, 2.673, 9.451], [4.641, 7.808, 14.595], [5.295, 8.253, 11.193], [9.332, 6.176, 10.639], [5.368, 9.921, 7.672], [4.604, 7.779, 16.231], [10.071, 0.051, 9.53], [10.362, 9.791, 6.836], [0.792, 3.009, 8.492], [7.914, 2.068, 6.218], [8.447, 5.785, 8.351], [2.76, 0.124, 5.478], [0.438, 2.083, 5.707], [8.787, 7.004, 9.369], [2.792, 8.955, 5.064], [7.415, 7.571, 17.109], [9.962, 8.002, 8.838], [0.927, 8.359, 15.567], [9.469, 4.297, 12.576], [4.017, 1.798, 17.855], [0.823, 3.657, 5.323], [3.794, 8.219, 10.558], [6.004, 1.099, 9.67], [7.582, 8.052, 9.759], [8.32, 1.606, 10.792], [1.552, 1.7, 12.606], [3.788, 9.513, 7.865], [1.086, 4.467, 7.773], [6.609, 2.054, 5.213], [2.963, 7.455, 5.895], [3.716, 6.781, 9.843], [4.731, 3.863, 5.588], [6.244, 2.344, 11.994], [4.611, 5.477, 9.453], [4.02, 1.155, 5.059], [2.481, 3.678, 10.646], [1.224, 8.821, 14.021], [2.678, 8.398, 11.727], [8.201, 5.135, 6.894], [9.337, 1.757, 5.465], [6.716, 5.608, 6.325], [0.283, 1.512, 11.626], [8.079, 3.522, 6.922], [2.84, 0.066, 7.097], [6.01, 0.874, 8.087], [6.126, 5.484, 9.98], [5.057, 2.26, 5.745], [9.622, 5.495, 6.124], [9.832, 1.451, 10.337], [6.8, 1.126, 11.088], [3.342, 8.028, 7.372], [1.396, 0.926, 5.017], [5.08, 5.308, 6.312], [2.486, 9.244, 13.113], [7.238, 6.77, 13.481], [7.493, 1.018, 7.408], [2.313, 0.3, 12.707], [6.173, 7.76, 14.154], [1.676, 6.366, 5.912], [3.916, 4.265, 10.296], [6.882, 8.52, 11.171], [9.983, 2.793, 9.419], [4.261, 6.503, 5.514], [3.55, 9.424, 9.483], [6.633, 5.346, 12.927], [0.707, 5.04, 6.261], [10.134, 9.507, 8.302], [0.707, 1.94, 7.289], [2.576, 2.825, 12.021], [5.08, 1.998, 7.358], [6.992, 10.092, 11.567], [9.014, 4.705, 22.444], [5.57, 10.13, 20.369], [9.019, 0.083, 20.381], [3.762, 2.118, 23.549], [7.262, 2.119, 23.551], [5.862, 5.314, 15.947], [5.511, 6.067, 23.924], [1.975, 8.845, 18.532], [2.225, 2.072, 19.836], [7.37, 9.842, 18.345], [3.328, 1.346, 15.148], [9.163, 8.738, 17.878], [0.258, 8.841, 22.168], [9.015, 3.262, 23.973], [3.762, 8.84, 22.165], [5.431, 5.02, 20.281], [8.291, 6.362, 14.679], [3.766, 6.119, 21.965], [2.002, 7.458, 20.199], [5.69, 2.632, 15.879], [7.256, 8.839, 22.166], [9.006, 9.953, 22.451], [7.26, 6.12, 21.965], [9.007, 0.819, 23.923], [7.27, 5.271, 18.295], [0.242, 6.399, 19.843], [5.51, 9.957, 22.454], [7.266, 3.59, 22.157], [2.011, 3.26, 23.967], [0.363, 0.878, 19.879], [3.432, 4.748, 18.078], [3.188, 6.113, 16.321], [0.315, 5.014, 18.352], [0.262, 6.121, 21.964], [5.514, 4.707, 22.442], [5.511, 0.822, 23.93], [0.259, 7.364, 23.554], [7.664, 2.451, 18.686], [3.76, 7.365, 23.554], [2.028, 10.135, 20.273], [9.006, 8.508, 23.978], [5.471, 2.079, 19.992], [8.993, 3.974, 18.464], [2.009, 4.909, 20.297], [7.127, 6.45, 19.912], [0.26, 2.117, 23.548], [2.01, 6.065, 23.92], [3.764, 3.589, 22.155], [2.01, 0.818, 23.921], [0.258, 0.87, 21.964], [5.542, 10.292, 16.323], [7.182, 0.787, 19.828], [7.257, 7.364, 23.555], [8.973, 4.976, 20.272], [1.764, 3.579, 18.637], [2.01, 9.952, 22.449], [5.609, 8.85, 17.732], [3.633, 6.211, 19.763], [1.349, 6.716, 15.716], [8.76, 4.687, 16.498], [3.892, 9.703, 18.471], [3.89, 6.388, 14.353], [3.768, 0.87, 21.966], [2.01, 8.508, 23.976], [3.881, 0.794, 19.781], [1.263, 2.79, 16.832], [7.258, 0.87, 21.967], [0.262, 3.59, 22.153], [5.507, 8.511, 23.983], [2.014, 4.704, 22.442], [9.01, 6.067, 23.922], [5.513, 3.264, 23.969], [0.01, 5.441, 11.7], [2.155, 2.61, 15.398], [5.093, 4.06, 14.357], [0.519, 6.377, 13.053], [1.95, 9.131, 16.524], [7.355, 4.198, 11.219], [0.158, 10.132, 18.348], [1.059, 2.334, 14.04], [10.235, 5.134, 14.613], [5.477, 7.431, 19.326], [4.673, 1.252, 16.285], [9.873, 8.574, 15.99], [7.756, 7.661, 12.246], [1.335, 4.83, 10.753], [3.88, 9.06, 13.936], [0.324, 7.622, 18.262], [5.569, 3.525, 18.41], [8.806, 7.542, 19.651], [3.08, 7.149, 18.04], [3.03, 4.174, 15.318], [10.349, 2.613, 19.092], [7.456, 5.914, 16.454]]}, "structure_after_r2SCAN": {"cell_angstrom": [10.5, 10.5, 29.0], "elements": "O O Si O O O O O O Si Si O Si Si Si O O O Si O O O Si O O O Si Si O O Si O O O Si O Si O O Si O O O O O Si O Si O Si Si O O Si Si Si O O O O O Si O O O O Si Si O O O O Hf O O Hf Hf O O Hf O O O Hf O O O O O O O O O Hf O O O Hf Hf O O Hf O Hf O O Hf O Hf O Hf O O O Hf O Hf Hf O O O O O Hf Hf O Hf Hf Hf Hf O O O O O O Hf O O O O Hf O O Ge Ge Bi O O Bi O O Bi O Ge O O O O O Bi O O O O Ge", "tags": "0111101110000010111110111110000101101110001000100110001101101110110101012112212111112221121122221122211112222121211112222211211211111122112222221111111111111111111111", "positions_angstrom": [[4.499, 5.243, 7.842], [2.054, 2.616, 9.418], [4.485, 7.523, 14.647], [5.255, 8.209, 11.208], [9.404, 6.169, 10.633], [5.368, 9.921, 7.672], [4.426, 7.446, 16.287], [10.073, 0.042, 9.427], [10.424, 9.712, 6.764], [0.792, 3.009, 8.492], [7.914, 2.068, 6.218], [8.447, 5.785, 8.351], [2.76, 0.124, 5.478], [0.438, 2.083, 5.707], [8.797, 6.98, 9.386], [2.792, 8.955, 5.064], [7.234, 7.248, 17.114], [9.924, 7.994, 8.797], [0.772, 8.092, 15.554], [9.358, 4.154, 12.488], [3.865, 1.444, 17.873], [0.823, 3.657, 5.323], [3.761, 8.167, 10.557], [6.021, 1.037, 9.677], [7.587, 7.991, 9.832], [8.328, 1.508, 10.773], [1.55, 1.539, 12.573], [3.788, 9.513, 7.865], [1.086, 4.467, 7.773], [6.609, 2.054, 5.213], [2.963, 7.455, 5.895], [3.677, 6.732, 9.836], [4.731, 3.863, 5.588], [6.253, 2.234, 12.012], [4.589, 5.439, 9.46], [4.02, 1.155, 5.059], [2.5, 3.556, 10.658], [1.119, 8.604, 14.026], [2.634, 8.282, 11.725], [8.201, 5.135, 6.894], [9.337, 1.757, 5.465], [6.716, 5.608, 6.325], [0.31, 1.392, 11.558], [8.079, 3.522, 6.922], [2.84, 0.066, 7.097], [6.01, 0.874, 8.087], [6.095, 5.469, 10.001], [5.057, 2.26, 5.745], [9.622, 5.495, 6.124], [9.834, 1.402, 10.289], [6.815, 1.024, 11.099], [3.342, 8.028, 7.372], [1.396, 0.926, 5.017], [5.08, 5.308, 6.312], [2.4, 9.054, 13.148], [7.115, 6.559, 13.514], [7.493, 1.018, 7.408], [2.254, 0.12, 12.752], [6.021, 7.489, 14.22], [1.676, 6.366, 5.912], [3.911, 4.2, 10.293], [6.849, 8.424, 11.229], [9.986, 2.783, 9.425], [4.261, 6.503, 5.514], [3.54, 9.386, 9.487], [6.529, 5.154, 12.914], [0.707, 5.04, 6.261], [10.144, 9.475, 8.229], [0.707, 1.94, 7.289], [2.624, 2.626, 11.987], [5.08, 1.998, 7.358], [6.994, 10.001, 11.609], [8.751, 4.38, 22.485], [5.33, 9.796, 20.396], [8.769, -0.248, 20.424], [3.499, 1.794, 23.591], [6.999, 1.794, 23.593], [5.701, 4.998, 15.92], [5.248, 5.743, 23.966], [1.736, 8.52, 18.561], [1.977, 1.73, 19.805], [7.152, 9.514, 18.383], [3.084, 1.007, 15.232], [8.95, 8.417, 17.853], [-0.005, 8.517, 22.209], [8.752, 2.938, 24.015], [3.499, 8.516, 22.206], [5.182, 4.689, 20.32], [8.154, 6.092, 14.708], [3.503, 5.794, 22.007], [1.744, 7.126, 20.224], [5.51, 2.266, 15.804], [6.993, 8.515, 22.208], [8.744, 9.629, 22.492], [6.997, 5.796, 22.007], [8.744, 0.494, 23.965], [7.042, 4.959, 18.307], [-0.036, 6.1, 19.884], [5.247, 9.632, 22.495], [7.003, 3.266, 22.199], [1.748, 2.936, 24.009], [0.113, 0.548, 19.914], [3.188, 4.411, 18.132], [3.009, 5.807, 16.336], [0.036, 4.716, 18.41], [-0.001, 5.797, 22.006], [5.252, 4.382, 22.484], [5.248, 0.498, 23.972], [-0.004, 7.039, 23.595], [7.415, 2.118, 18.739], [3.497, 7.04, 23.595], [1.769, 9.807, 20.311], [8.743, 8.184, 24.02], [5.21, 1.761, 20.062], [8.743, 3.641, 18.489], [1.755, 4.573, 20.341], [6.896, 6.107, 19.949], [-0.003, 1.793, 23.589], [1.747, 5.74, 23.962], [3.501, 3.264, 22.197], [1.747, 0.494, 23.962], [-0.005, 0.546, 22.006], [5.339, 9.952, 16.369], [6.942, 0.447, 19.874], [6.994, 7.04, 23.596], [8.689, 4.638, 20.311], [1.486, 3.286, 18.679], [1.747, 9.628, 22.49], [5.393, 8.532, 17.799], [3.379, 5.878, 19.794], [1.181, 6.442, 15.709], [8.556, 4.338, 16.515], [3.656, 9.363, 18.524], [3.715, 6.123, 14.372], [3.505, 0.546, 22.008], [1.747, 8.183, 24.018], [3.633, 0.465, 19.812], [1.041, 2.603, 16.806], [6.994, 0.546, 22.009], [-0.001, 3.266, 22.195], [5.244, 8.187, 24.024], [1.751, 4.38, 22.484], [8.748, 5.742, 23.964], [5.25, 2.94, 24.01], [-0.03, 5.301, 11.701], [2.002, 2.355, 15.424], [4.972, 3.75, 14.338], [0.438, 6.148, 13.126], [1.763, 8.835, 16.564], [7.282, 4.088, 11.195], [-0.079, 9.813, 18.378], [1.005, 2.196, 13.977], [10.075, 4.877, 14.601], [5.243, 7.086, 19.357], [4.491, 0.921, 16.287], [9.714, 8.297, 15.976], [7.645, 7.514, 12.327], [1.337, 4.68, 10.828], [3.759, 8.81, 14.01], [0.08, 7.295, 18.273], [5.329, 3.184, 18.468], [8.567, 7.211, 19.678], [2.845, 6.817, 18.068], [2.948, 3.871, 15.356], [10.108, 2.281, 19.102], [7.274, 5.582, 16.472]]}, "run_times": ["melt and quench of 2 cells with the learned potential PET-MAD, 64 runs (166 atoms): 2,166 to 7,622 s each on 4 vCPUs (AMD EPYC, Intel Xeon).", "r²SCAN relaxation, 128 runs (166 atoms): 136 to 1,329 s each on 16 vCPUs (AMD EPYC, Intel Xeon).", "HSE06 single point, 4 runs (166 atoms): 404 to 640 s each on 16 vCPUs (AMD EPYC, Intel Xeon)."]}